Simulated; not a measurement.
{"step": "Al(CH2CHCH2)I2* → AlI2* + CH2CHCH2*", "face": "NiAl(110)", "about": "Part of a network of reactions for the thermal atomic layer deposition of NiAl on itself. The slab was cut from the crystal at rev-vdW-DF2's lattice (a = 2.881 Å), and is 6.2 Å thick, with its lowest 50% of atoms held and Al and Ni outermost. In rev-vdW-DF2 it had the lowest surface energy of 8 endings of 5 low-index faces that aren't polar, each in its smallest cell, at chemical potentials midway between those of the film's equilibria with its two neighbouring solids. In rev-vdW-DF2's tests of this slab with Cl, CO and an adatom, a finer k-mesh than the energies' moved an energy of adsorption by up to 0.02 eV (1.2%), a wider cell (where the site was the same) by 0.01 eV (1.1%), and more held layers by 0.04 eV (2.9%), where the percentages are of those energies' mean size.", "method": "Plane-wave PAW DFT in our DFT code. rev-vdW-DF2 made the structures and vibrations, from starts that learned potentials proposed, and r²SCAN+rVV10, optB88-vdW and RPBE are single points on those structures. optB88-vdW is close kin to rev-vdW-DF2, so their agreement shows little, and RPBE has no dispersion, so it binds large fragments too weakly. A star marks what is adsorbed. Each fragment is alone in its cell on a clean face, where a film that grows is crowded and rough. Energies are electronic, with no zero-point energy unless they say so. The slab is Al32Ni32, with its lowest 32 atoms held, in a cell of 0.94 nm² by 25 Å, with a dipole correction. Its k-mesh is 2×2 shifted for structures and 3×3 for energies, which are extrapolated from a Gaussian smearing of 0.2 eV. Each energy had a search for lower electronic states. rev-vdW-DF2's also tested for a magnet, and the other methods have spin only where it found one. Reactants and products are each at their lowest found, and apart, from runs that aren't among those timed here.", "search": "The learned potential PET-MAD began 64 scans, and refined the lowest.", "known_errors": ["Against 9 binding energies of H, O and small molecules on Ru, Rh and Ir, derived from measurements, the mean absolute error was 0.33 eV (29% of the mean size) in rev-vdW-DF2, 0.49 (43%) in r²SCAN+rVV10, 0.33 (29%) in optB88-vdW and 0.29 (25%) in RPBE. In rev-vdW-DF2, all of them were too strong. RPBE's error is mostly that of NH₃ and two alkanes, which it binds too weakly or not at all. In rev-vdW-DF2, 7 differences between them of over 0.2 eV (0.61 on average) were 25% off, and 100% had the right sign. So rev-vdW-DF2 missed our pass mark (0.2 eV and 25%, with differences under 50% off and 85% right in sign). Trends between faces are barely tested. No measured case had a halogen, a precursor or a large ligand, or was on Mo or a compound.", "In all 26 whole reactions that were checked against tabulated enthalpies (of metal halides, carbonyls and RuO₄), all four methods put the way from the gaseous precursor to the film too far uphill, by a mean 1.6 to 1.9 eV a molecule (47% to 57% of the mean size). Their spread doesn't show this error, and how it's shared among the steps is unknown.", "A random 162 steps were searched again on PET-MAD alone, about three times as hard and from another seed. In rev-vdW-DF2 its top was over 0.1 eV lower (about 14% of a typical barrier) in 24, and that much higher in 11. Only 10 of the lower ones were converged saddles that lead to the products, and those were at most 0.5 eV lower.", "As a test of the program alone, VASP made r²SCAN+rVV10 single points on the same structures for 1099 steps of smaller fragments without spin. Its barriers differed from our DFT code's by a mean 0.004 eV (0.6% of their mean size), and by at most 0.03."], "outcome": "Its barrier is unknown, which doesn't show that the step is slow. The search with the potential found no path from these reactants to these products.", "reaction_energy_eV": {"rev-vdW-DF2": 0.32, "r²SCAN+rVV10": 0.32, "optB88-vdW": 0.34, "RPBE": 0.24, "range": "0.10 eV, 33% of their mean size (0.02 eV without RPBE)", "signs": "agree"}, "doubts": ["Some of these results are doubtful; see the notes after them."], "notes_on_the_results": {"doubts": ["Al(CH2CHCH2)I2* is 0.22 eV higher in rev-vdW-DF2 in the lowest pose found with no bond past the usual limit."]}, "run_times": ["a search for a fragment's poses with the learned potential PET-MAD (75 atoms): 945 s on 16 vCPUs (AMD EPYC).", "a search for a step's saddles with the learned potential PET-MAD (75 atoms): 2,130 s on 16 vCPUs (AMD EPYC)."]}